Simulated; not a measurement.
{"formula": "Zn4P6N12S", "space_group": "I-43m", "property": "dielectric response", "method": {"name": "r²SCAN perturbation theory, at 0 K", "program": "dft", "known_error": "In our tests against measurements, in r²SCAN, electronic permittivities of main-group and closed-shell compounds were typically 4% too high (65 crystals), and static ones under 20 were 4% off (85, mostly measured at room temperature)."}, "notes": ["The indices and the reflectance, at normal incidence, hold well below the gap and above the vibrations, and the polarisability is by Clausius and Mossotti's relation.", "Tensors have x along a and y in the plane of a and b, and a Born tensor is that of the atom at its site's listed position, with a row for each direction of the field.", "The listed frequencies are harmonic, at Γ and transverse, with each degenerate set given once. Stability away from Γ wasn't calculated.", "The static permittivity is for a cell that keeps its shape, so it leaves out any part from a piezoelectric strain.", "The remaining notes are on the crystal's structure and ground state.", "The gap in r²SCAN is typically 20 to 30% too narrow, by our tests."], "values": {"static_permittivity": 8.09, "electronic_permittivity": 4.23, "ionic_permittivity": 3.86, "refractive_index": 2.06, "principal_refractive_indices": [2.056, 2.056, 2.056], "birefringence": 0.0, "reflectance_below_the_gap": 0.119, "electronic_polarisability_Å3_per_formula_unit": 33.8, "static_permittivity_tensor": [[8.09, 0, 0], [0, 8.09, 0], [0, 0, 8.09]], "electronic_permittivity_tensor": [[4.23, 0, 0], [0, 4.23, 0], [0, 0, 4.23]], "born_charges_e": [{"site": "Zn", "mean": 2.09, "tensor": [[2.09, 0.11, 0.11], [0.11, 2.09, 0.11], [0.11, 0.11, 2.09]]}, {"site": "P", "mean": 3.88, "tensor": [[4.26, 0, 0], [0, 3.69, 0.23], [0, -0.23, 3.69]]}, {"site": "N", "mean": -2.51, "tensor": [[-2.59, 1.04, 0.18], [1.04, -2.59, 0.18], [0.07, 0.07, -2.35]]}, {"site": "S", "mean": -1.5}], "infrared_active_frequencies_cm-1": [138, 200, 278, 301, 441, 564, 588, 860, 910, 1028], "permittivity_that_each_adds": [0.1, 0.91, 0.04, 0.37, 0.24, 0.47, 0.29, 0.53, 0.16, 0.74], "other_optical_frequencies_cm-1": [154, 178, 198, 265, 288, 378, 399, 419, 507, 662, 740, 745, 775, 975, 1036, 1115, 1137], "highest_polar_longitudinal_frequency_cm-1": 1150}, "structure": {"cell": {"a": 8.177}, "sites": [["Zn", "8c", 0.1658, 0.1658, 0.1658], ["P", "12d", 0.25, 0.5, 0], ["N", "24g", 0.1402, 0.1402, 0.41], ["S", "2a", 0, 0, 0]], "relaxed_in": "r²SCAN", "starting_structure": "a calculated one from the Materials Project"}, "ground_state": {"method": "r²SCAN", "program": "dft", "energy_above_hull_meV_per_atom": 0, "magnetic_order": "none"}, "notes_on_the_results": {"notes": ["Of the 3.86 that the ions add to the mean permittivity, 0.91 comes from the vibration at 200 cm⁻¹ (kinetic energy 49% Zn, 31% N and 20% P), 0.74 from that at 1028 cm⁻¹ (83% N and 17% P) and 0.53 from that at 860 cm⁻¹ (55% P and 45% N). The lowest vibration that adds 0.1 or more is at 138 cm⁻¹ (84% Zn), and adds 0.10. The polar vibrations' mean frequency, weighted by what each adds and taken over inverse squares, is 319 cm⁻¹.", "The lowest optical vibration's kinetic energy is 84% Zn, and the highest one's 84% N and 16% P."]}, "run_times": {"this_property": ["r²SCAN DFPT Γ-point phonons, permittivity and Born charges with their ground state (23 atoms, 32 k-points, 128-point k-mesh for the field's response in a reduced basis): 3.9 min on 16 vCPUs (Intel Xeon)."]}}